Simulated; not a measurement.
{"material": "amorphous SiO₂/largely crystalline HfO₂ with an oxide layer of 75% Sn and 25% Tc", "family": "dipole layers between amorphous silica and largely crystalline hafnia", "design": {"dopant": "Tc", "codopant": "Sn", "share": 75}, "added_cations_1e14_per_cm2": {"Sn": 5.44, "Tc": 1.81}, "method": "Learned potentials made this structure. NEP89 quenched the two films, and PET-MAD relaxed them, and then, with every mass set to 25 u, melted the middle of the stack at 5000 K, held it at 3200 K for 4.5 ps, cooled it to 1400 K in 9 ps and then to 100 K, and relaxed it. r²SCAN at 500 eV (PAW, Γ point, dipole correction) then relaxed it for up to 12 steps, towards 0.12 eV/Å. Atoms tagged 0 stayed where the potentials put them, and those tagged 2 moved as one body. The undoped stacks' and crystalline oxides' values were calculated beforehand in the DFT code, with the same PAW files. A threshold shift is the vacuum step of a blank, which is the same stack with a layer of HfO₂, less this stack's. In trials with Tc alone, no chain of bonds joined the silica to the hafnia in 8 of 11 cells. The shift of such a cell is that of two separate faces with the oxide between them, and not of a bonded gate stack.", "check_against_measurements": "This method missed its check: for six elements, differences between mean shifts were 0.32 V off, where 0.25 was allowed and predicting no change gives 0.44. That supports a large change's direction, and not its size. The other quantities are unchecked. No measured shift was compared for Sn. No measured shift was compared for Tc.", "limits": "There is no silicon channel, gate metal or fixed charge, and the layer was put at the interface by hand. The potentials have no explicit long-range electrostatics. PET-MAD's energies favour large dipoles more than r²SCAN's do, so it probably exaggerates differences between layers. The slab's free faces can set its gap. The melt's height is fixed by an assumed volume for each oxide, which the added thickness mostly repeats.", "note": "This is one small glass. Its step scatters from glass to glass by 0.6 to 1.2 V, depending on the layer, so only the mean of many is a prediction. A state's shares are as the DFT code divides it among the atoms, and another division would give other shares.", "zero_of_the_shifts": "The blank only adds HfO₂ to HfO₂, which should shift nothing, yet its vacuum step lies 0.26 ± 0.05 V from that of the stack with no layer, for an unknown cause. So the zero of these shifts is unsure by about that much, and those from the blank were mostly more negative than the measured ones.", "threshold_shift_of_all_cells_V": {"mean": 0.016, "standard_error": 0.079, "cells": 110, "mean_from_the_stack_with_no_layer": 0.303}, "r2SCAN": {"vacuum_step_hafnia_less_silica_eV": -2.162, "slab_gap_eV": 2.367, "highest_filled_state_shares": {"O": 0.96, "Si": 0.0, "Hf": 0.01, "Sn": 0.03, "Tc": 0.0}, "lowest_empty_state_shares": {"O": 0.5, "Si": 0.0, "Hf": 0.01, "Sn": 0.02, "Tc": 0.47}, "threshold_shift_V": 0.487, "largest_force_left_eV_per_angstrom": 0.042, "dopants": {"Sn": {"effective_coordination_number": 4.58, "oxygen_bond_angstrom": 2.007, "share_of_its_oxygens_on_Si": 0.23, "share_of_its_oxygens_on_Hf": 0.5}, "Tc": {"effective_coordination_number": 3.86, "oxygen_bond_angstrom": 1.709, "share_of_its_oxygens_on_Si": 0.0, "share_of_its_oxygens_on_Hf": 0.38}}, "Si_O_Si_bridges": 45, "oxygens_on_one_Si": 6, "O_O_bonds": 0}, "structure_from_the_learned_potentials": {"cell_angstrom": [10.5, 10.5, 30.0], "elements": "O O O Si O O O Si Si Si O O O O Si O O O O O O O O O O Si Si O O O Si Si O Si O O Si O O O Si Si Si O Si O O Si O O O O O O O O Si O Si O O Si Si O Si O Si Si O Si O O O Hf O O Hf O O Hf O O O Hf O O Hf Hf Hf O O Hf Hf O O O Hf Hf O O O O O O O Hf O Hf Hf Hf O O O O O O O Hf O O Hf O O Hf O Hf O O O Hf Hf O Hf O O O O O O O O Hf Hf O Sn O O O O O Sn O Sn O O Sn O Sn Tc O O O O O Tc O O O Sn O O", "tags": "100111011010110110000010100110101110001000001010011100100010110000110111221221111112122221112211212222122111121212221111221121111111212112222121111111111111111111111111111", "positions_angstrom": [[7.969, 10.235, 11.916], [8.244, 7.063, 5.13], [1.873, 1.411, 6.949], [3.674, 3.991, 13.187], [5.573, 9.755, 16.993], [2.335, 6.196, 10.124], [1.326, 9.439, 7.218], [7.711, 6.351, 10.944], [9.983, 2.725, 9.626], [7.905, 9.722, 8.425], [7.409, 2.403, 12.073], [9.821, 8.393, 6.408], [6.956, 7.756, 11.321], [2.46, 3.041, 12.636], [4.308, 3.884, 6.338], [0.738, 3.393, 10.411], [5.798, 3.324, 10.103], [9.495, 9.501, 8.755], [7.973, 9.884, 5.215], [5.726, 4.216, 5.615], [7.394, 2.097, 5.482], [3.8, 10.243, 7.443], [0.704, 3.91, 14.59], [7.485, 3.846, 7.532], [7.585, 6.047, 9.335], [7.238, 3.66, 5.919], [0.405, 1.994, 6.698], [9.564, 1.205, 13.289], [7.049, 5.059, 11.691], [1.698, 5.361, 7.685], [4.175, 8.987, 12.393], [2.68, 9.256, 8.066], [3.268, 3.706, 10.368], [1.88, 10.193, 11.023], [9.328, 1.589, 10.572], [7.784, 0.582, 7.545], [1.443, 4.853, 6.155], [3.001, 4.612, 5.644], [5.14, 3.501, 12.696], [8.394, 4.509, 5.14], [8.338, 4.94, 8.39], [3.43, 1.327, 7.339], [1.965, 6.646, 8.624], [0.536, 7.417, 8.681], [6.815, 9.364, 11.187], [4.382, 4.26, 7.942], [9.083, 4.047, 9.484], [0.031, 8.687, 7.811], [7.431, 8.528, 7.387], [2.45, 9.564, 9.639], [1.936, 1.27, 10.796], [5.394, 9.832, 11.76], [0.649, 3.451, 6.062], [0.347, 5.81, 5.351], [6.888, 9.779, 9.632], [4.195, 2.248, 6.251], [9.213, 5.822, 5.666], [9.158, 5.789, 7.293], [6.368, 3.575, 11.637], [9.852, 1.128, 5.818], [2.837, 9.894, 12.307], [2.095, 2.836, 11.072], [8.248, 0.815, 5.991], [3.086, 7.684, 8.006], [8.273, 8.459, 5.972], [10.147, 2.132, 8.094], [2.73, 6.58, 11.656], [4.39, 3.328, 9.288], [3.798, 1.894, 8.811], [8.585, 1.261, 11.997], [1.459, 7.117, 12.48], [3.922, 7.672, 11.508], [9.09, 1.058, 22.594], [5.166, 9.895, 23.295], [7.067, 6.096, 17.056], [3.892, 2.752, 24.492], [5.365, 6.215, 22.982], [8.099, 5.967, 14.477], [9.45, 7.923, 22.172], [3.098, 4.436, 20.566], [9.767, 1.031, 18.507], [3.624, 4.029, 14.819], [7.347, 9.793, 20.343], [2.785, 7.778, 24.239], [0.402, 9.627, 11.3], [0.998, 4.428, 22.799], [5.259, 2.682, 22.952], [7.719, 1.015, 24.13], [0.328, 6.424, 22.782], [2.009, 5.641, 17.121], [9.246, 6.628, 11.395], [8.515, 0.927, 20.023], [2.545, 4.431, 24.102], [3.346, 9.732, 24.687], [8.955, 4.03, 22.348], [4.171, 4.219, 18.839], [10.427, 2.626, 23.059], [3.159, 0.714, 20.508], [5.965, 8.163, 23.784], [6.814, 6.003, 24.48], [3.752, 4.335, 22.457], [6.28, 4.401, 22.575], [2.163, 2.51, 20.591], [8.679, 9.536, 24.093], [1.091, 8.373, 23.329], [3.074, 7.953, 20.64], [2.057, 9.586, 21.022], [5.596, 6.14, 18.836], [8.61, 4.159, 20.314], [7.94, 7.637, 23.654], [1.714, 0.598, 18.905], [9.088, 2.685, 24.612], [4.661, 9.561, 20.895], [1.414, 2.761, 24.664], [1.516, 6.186, 24.543], [1.069, 0.769, 23.124], [4.526, 0.888, 19.047], [8.438, 7.981, 20.306], [5.42, 2.948, 17.113], [4.514, 6.129, 20.618], [10.177, 9.865, 22.531], [3.819, 7.805, 22.581], [1.802, 1.336, 14.639], [5.734, 2.697, 19.22], [6.103, 0.072, 24.87], [3.668, 4.222, 16.767], [7.14, 7.044, 21.888], [4.546, 6.079, 17.018], [9.607, 8.043, 18.642], [5.704, 9.645, 19.101], [0.73, 2.545, 19.096], [9.454, 6.059, 20.266], [7.852, 4.329, 23.978], [7.381, 2.505, 20.468], [6.382, 0.954, 22.566], [1.86, 6.432, 21.297], [10.019, 2.456, 20.723], [6.613, 2.768, 24.46], [9.244, 6.061, 23.99], [3.769, 0.956, 22.616], [3.97, 6.043, 24.501], [0.222, 5.996, 18.55], [2.645, 1.151, 24.263], [4.679, 2.709, 20.894], [2.959, 7.368, 17.296], [1.922, 2.938, 17.066], [8.033, 3.717, 16.022], [4.207, 8.042, 18.803], [0.027, 9.719, 16.387], [6.963, 1.038, 18.424], [4.263, 9.767, 15.451], [3.396, 5.441, 12.567], [0.336, 9.682, 18.34], [4.511, 8.599, 13.928], [2.685, 8.947, 16.227], [9.461, 10.42, 14.875], [9.998, 1.892, 15.941], [10.262, 8.049, 12.276], [8.264, 5.394, 16.042], [6.755, 7.705, 19.159], [1.435, 4.592, 19.426], [9.827, 9.83, 20.563], [9.697, 4.0, 18.626], [6.81, 4.635, 19.37], [1.015, 2.544, 15.505], [1.586, 7.808, 18.759], [9.525, 8.677, 13.948], [9.839, 5.89, 16.709], [6.307, 1.218, 16.435], [4.72, 1.118, 15.184], [7.622, 0.41, 15.294]]}, "structure_after_r2SCAN": {"cell_angstrom": [10.5, 10.5, 30.0], "elements": "O O O Si O O O Si Si Si O O O O Si O O O O O O O O O O Si Si O O O Si Si O Si O O Si O O O Si Si Si O Si O O Si O O O O O O O O Si O Si O O Si Si O Si O Si Si O Si O O O Hf O O Hf O O Hf O O O Hf O O Hf Hf Hf O O Hf Hf O O O Hf Hf O O O O O O O Hf O Hf Hf Hf O O O O O O O Hf O O Hf O O Hf O Hf O O O Hf Hf O Hf O O O O O O O O Hf Hf O Sn O O O O O Sn O Sn O O Sn O Sn Tc O O O O O Tc O O O Sn O O", "tags": "100111011010110110000010100110101110001000001010011100100010110000110111221221111112122221112211212222122111121212221111221121111111212112222121111111111111111111111111111", "positions_angstrom": [[7.89, 10.255, 11.918], [8.244, 7.063, 5.13], [1.873, 1.411, 6.949], [3.591, 4.002, 13.126], [5.081, 10.03, 16.804], [2.285, 6.185, 10.122], [1.326, 9.439, 7.218], [7.679, 6.365, 10.93], [9.944, 2.718, 9.614], [7.905, 9.722, 8.425], [7.336, 2.428, 12.052], [9.821, 8.393, 6.408], [6.914, 7.769, 11.299], [2.427, 2.998, 12.587], [4.308, 3.884, 6.338], [0.679, 3.389, 10.422], [5.75, 3.35, 10.116], [9.495, 9.501, 8.755], [7.973, 9.884, 5.215], [5.726, 4.216, 5.615], [7.394, 2.097, 5.482], [3.8, 10.243, 7.443], [0.386, 3.944, 14.252], [7.485, 3.846, 7.532], [7.578, 6.053, 9.326], [7.238, 3.66, 5.919], [0.405, 1.994, 6.698], [9.441, 1.234, 13.275], [7.011, 5.081, 11.682], [1.698, 5.361, 7.685], [4.134, 9.003, 12.325], [2.68, 9.256, 8.066], [3.21, 3.713, 10.326], [1.836, 10.201, 10.998], [9.264, 1.585, 10.55], [7.784, 0.582, 7.545], [1.443, 4.853, 6.155], [3.001, 4.612, 5.644], [5.095, 3.555, 12.72], [8.394, 4.509, 5.14], [8.338, 4.94, 8.39], [3.43, 1.327, 7.339], [1.965, 6.646, 8.624], [0.536, 7.417, 8.681], [6.765, 9.372, 11.157], [4.382, 4.26, 7.942], [9.052, 4.044, 9.494], [0.031, 8.687, 7.811], [7.431, 8.528, 7.387], [2.431, 9.544, 9.644], [1.891, 1.267, 10.72], [5.326, 9.851, 11.66], [0.649, 3.451, 6.062], [0.347, 5.81, 5.351], [6.882, 9.796, 9.617], [4.195, 2.248, 6.251], [9.213, 5.822, 5.666], [9.158, 5.789, 7.293], [6.31, 3.613, 11.638], [9.852, 1.128, 5.818], [2.796, 9.922, 12.29], [2.051, 2.826, 11.025], [8.248, 0.815, 5.991], [3.086, 7.684, 8.006], [8.273, 8.459, 5.972], [10.147, 2.132, 8.094], [2.665, 6.607, 11.633], [4.363, 3.335, 9.281], [3.798, 1.894, 8.811], [8.494, 1.286, 11.954], [1.415, 7.166, 12.482], [3.863, 7.685, 11.464], [8.472, 1.299, 22.359], [4.548, 10.135, 23.06], [6.466, 6.165, 16.851], [3.274, 2.993, 24.258], [4.747, 6.456, 22.747], [7.437, 6.259, 14.271], [8.824, 8.188, 21.95], [2.488, 4.712, 20.342], [9.218, 1.279, 18.305], [3.364, 4.119, 14.728], [6.823, 10.005, 20.116], [2.168, 8.018, 24.004], [0.356, 9.648, 11.301], [0.38, 4.669, 22.564], [4.641, 2.922, 22.717], [7.101, 1.256, 23.895], [-0.29, 6.665, 22.547], [1.39, 5.97, 16.923], [9.208, 6.65, 11.407], [7.938, 1.175, 19.798], [1.927, 4.672, 23.867], [2.728, 9.973, 24.452], [8.339, 4.258, 22.129], [3.628, 4.455, 18.64], [9.809, 2.867, 22.824], [2.605, 0.999, 20.28], [5.347, 8.404, 23.549], [6.196, 6.243, 24.245], [3.134, 4.576, 22.222], [5.662, 4.641, 22.34], [1.58, 2.785, 20.372], [8.062, 9.777, 23.858], [0.473, 8.613, 23.094], [2.493, 8.214, 20.398], [1.504, 9.855, 20.783], [5.002, 6.375, 18.621], [8.025, 4.414, 20.099], [7.322, 7.877, 23.419], [1.168, 0.889, 18.706], [8.47, 2.926, 24.377], [4.106, 9.79, 20.685], [0.796, 3.002, 24.429], [0.898, 6.427, 24.308], [0.452, 1.01, 22.889], [3.992, 1.116, 18.842], [7.85, 8.148, 20.075], [4.892, 3.131, 16.926], [3.91, 6.388, 20.379], [9.559, 10.106, 22.296], [3.201, 8.046, 22.346], [1.507, 1.385, 14.632], [5.181, 2.93, 19.016], [5.485, 0.313, 24.635], [3.144, 4.458, 16.612], [6.532, 7.259, 21.653], [3.939, 6.337, 16.821], [9.063, 8.174, 18.446], [5.157, 9.875, 18.895], [0.157, 2.8, 18.878], [8.921, 6.27, 20.129], [7.234, 4.569, 23.742], [6.807, 2.743, 20.262], [5.765, 1.194, 22.331], [1.284, 6.679, 21.075], [9.435, 2.719, 20.494], [5.995, 3.008, 24.225], [8.626, 6.302, 23.755], [3.151, 1.196, 22.381], [3.352, 6.284, 24.266], [-0.364, 6.215, 18.27], [2.027, 1.392, 24.028], [4.08, 2.924, 20.667], [2.381, 7.68, 17.04], [1.413, 3.217, 16.867], [7.467, 3.876, 15.635], [3.644, 8.316, 18.558], [-0.347, 9.848, 16.347], [6.449, 1.291, 18.224], [3.909, 9.972, 15.175], [3.326, 5.448, 12.503], [-0.203, 9.903, 18.303], [4.494, 8.667, 13.865], [2.276, 9.128, 15.781], [9.109, 10.449, 14.804], [9.608, 2.06, 15.799], [10.209, 8.081, 12.281], [7.654, 5.559, 15.772], [6.188, 7.918, 18.926], [0.856, 4.84, 19.177], [9.313, 10.063, 20.295], [9.1, 4.276, 18.389], [6.229, 4.894, 19.202], [0.62, 2.654, 15.292], [1.057, 8.128, 18.556], [9.375, 8.698, 13.913], [9.241, 6.047, 16.398], [5.903, 1.452, 16.216], [4.452, 1.293, 14.828], [7.285, 0.495, 15.238]]}, "run_times": ["melt and quench of 2 cells with the learned potential PET-MAD, 64 runs (171 atoms): 4,347 to 7,940 s each on 4 vCPUs (AMD EPYC).", "r²SCAN relaxation, 126 runs (171 atoms): 133 to 1,594 s each on 16 vCPUs (AMD EPYC, Intel Xeon).", "HSE06 single point, 4 runs (171 atoms): 742 to 1,314 s each on 16 vCPUs (AMD EPYC)."]}